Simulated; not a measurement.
{"formula": "MoO3", "space_group": "Pnma", "property": "the optical frequencies, with the atoms that move in each", "method": {"name": "lattice dynamics at Γ, starting from the crystal as relaxed in r²SCAN", "program": "our DFT code", "run_in": "r²SCAN", "as_run": ["Our DFT code calculated the vibrations at Γ by perturbation theory in r²SCAN, for the relaxed crystal."], "in_general": "The harmonic frequencies at the zone centre of the primitive cell are calculated in the ground state's own method and magnetic order, for a metal or an insulator. They leave out the longitudinal shift, anharmonicity and the rest of the zone, so they can't show that a crystal is stable. Against 15 or more crystals' measurements, r²SCAN's and HSE06's highest frequency was typically 2 or 3% off, more if soft. Our DFT code gives the force constants, or VASP the forces on displaced atoms, from which our own scripts take them. The scripts impose the crystal's symmetry and the acoustic sum rule, and find the modes."}, "notes": ["Our DFT code calculated the vibrations at Γ by perturbation theory in r²SCAN, for the relaxed crystal."], "structure": {"cell": {"a": 14.433, "b": 3.674, "c": 3.922}, "sites": [["Mo", "4c", 0.1012, 0.25, 0.0775], ["O", "4c", 0.0864, 0.25, 0.5186], ["O", "4c", 0.2161, 0.25, 0.0335], ["O", "4c", 0.4363, 0.25, 0.4997]], "relaxed_in": "r²SCAN", "starting_structure": "a measured one from the Crystallography Open Database"}, "values": {"lowest_optical_vibration_at_Γ_in_cm⁻¹": 33, "highest_vibration_at_Γ_without_the_longitudinal_shift_in_cm⁻¹": 1059}, "notes_on_the_results": {"notes": ["Optical vibrations at Γ in cm⁻¹, each with the element that has the largest share of its kinetic energy: 33 (67% Mo), 44 (69% Mo), 49 (70% Mo), 75 (70% Mo), 90 (76% Mo), 105 (73% Mo), 120 (83% Mo), 136 (70% Mo), 138 (70% Mo), 187 (100% O), 201 (91% O), 220 (94% O), 220 (96% O), 233 (98% O), 238 (100% O), 247 (99% O), 259 (99% O), 260 (70% O), 277 (84% O), 277 (80% O), 286 (85% O), 336 (86% O), 338 (89% O), 339 (86% O), 344 (83% O), 355 (93% O), 362 (90% O), 363 (96% O), 367 (92% O), 431 (80% O), 466 (90% O), 467 (90% O), 482 (84% O), 531 (96% O), 531 (96% O), 638 (98% O), 638 (98% O), 781 (90% O), 787 (90% O), 789 (90% O), 789 (90% O), 1007 (88% O), 1052 (85% O), 1055 (85% O), 1059 (85% O). In a polar crystal these are the transverse frequencies.", "Each element's frequency in cm⁻¹, if one of its atoms moved in every primitive cell, all in step, with the other atoms held, as a root mean square over sites and directions: Mo 323 and O 516. That leaves out the forces between an atom and its own copies, the nearest 3.7 Å away, so an atom that moved alone could be far faster. The root mean square of all the frequencies at Γ, with the three acoustic ones as zero, is 475 cm⁻¹."]}, "run_times": {"this_calculation": ["Our DFT code, r²SCAN DFPT Γ-point phonons with their ground state (16 atoms, 50 k-points): 3.1 min on 16 vCPUs (AMD EPYC)."]}}